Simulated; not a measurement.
{"formula": "Cd2SnGeAs4", "space_group": "I-4", "property": "electronic permittivity and Born charges", "method": {"name": "HSE06 perturbation theory, with the ions held, on the structure from r²SCAN+rVV10", "program": "dft", "known_error": "In our tests of HSE06 on 19 crystals without moments, the electronic permittivity was typically 2% from the measured one, and at worst 35% too low."}, "notes": ["The structure's stability wasn't tested in HSE06."], "caution": "Some of these results are doubtful; see the notes after them.", "values": {"electronic_permittivity": null, "refractive_index": null, "principal_refractive_indices": null, "birefringence": null, "reflectance_below_the_gap": null, "electronic_polarisability_Å3_per_formula_unit": null, "electronic_permittivity_tensor": null, "born_charges_e": null}, "structure": {"cell": {"a": 6.033, "c": 11.619}, "sites": [["Cd", "2a", 0, 0, 0], ["Cd", "2c", 0, 0.5, 0.25], ["Sn", "2b", 0, 0, 0.5], ["Ge", "2d", 0, 0.5, 0.75], ["As", "8g", 0.2338, 0.2639, 0.6306]], "relaxed_in": "r²SCAN+rVV10", "starting_structure": "a calculated one from the Materials Project"}, "ground_state": {"method": "r²SCAN+rVV10", "program": "dft", "energy_above_hull_meV_per_atom": 3, "magnetic_order": "none"}, "notes_on_the_results": {"notes": ["The numbers that follow are only as calculated, and are too unsure to count as results. The response to a field didn't converge with the k-points of our usual mesh, and no finer one was run.", "Electronic permittivity ε∞, with the ions held: 11.38 in the plane of a and b and 12.36 along c, with a mean of 11.71. Well below the gap and above the vibrations, the mean gives a refractive index of 3.422, and the birefringence is 0.142, with the higher index for a field along c.", "Born charges in e, as means over directions: Cd1 +2.26, Cd2 +2.27 (principal values +1.91, +2.45 and +2.45), Sn +2.34, Ge +1.94, As −2.20 (principal values −2.40, −2.26 and −1.93).", "Where the gap without exact exchange is narrow or closed, as it is here, HSE06's electronic permittivity can be far off.", "Spin–orbit coupling closes the gap in r²SCAN+rVV10, so these values, which leave it out, may be far off.", "The remaining notes are on the crystal's structure and ground state.", "In r²SCAN+rVV10, a gap as narrow as this crystal's is often half the real one, or less."]}, "run_times": {"this_property": ["HSE06 single point (8 atoms, 36 k-points): 44 s on 16 vCPUs (AMD EPYC).", "HSE06 DFPT permittivity and Born charges with their ground state (8 atoms, 36 k-points): 22 min on 16 vCPUs (AMD EPYC).", "Together these used 6.0 vCPU-hours."]}}